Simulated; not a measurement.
{"material": "ZrVSi on AlGaN₂(0001)", "family": "contacts to nitride semiconductors", "design": {"semiconductor": "AlGaN2", "face": "(0001)", "contact": "ZrVSi"}, "name": "ZrVSi on AlGaN₂(0001)", "semiconductor": "AlGaN2", "semiconductor_face": "(0001)", "contact": "ZrVSi", "contact_structure": "relaxed from COD 9008332", "contact_space_group": "P4/nmm", "spin": "none, so any magnetic order is left out", "terminating_element": null, "segregated_element": null, "method": "Periodic cells of alternating semiconductor and contact, each with two interfaces and its own orientation of the contact, which takes the strain. The learned potential PET-MAD chose each cell's endings and arrangement. Our DFT code then relaxed all but the semiconductor's middle in r²SCAN (PAW, 480 eV). A barrier joins r²SCAN's Fermi level to the bulk's HSE06 band edges through the electrostatic potential in that middle, with spin–orbit coupling in the valence edge. It is the named face's, and the interface energy is the mean of that face's and the opposite one's. The interface energy is against the bulk semiconductor and the strained contact, whose strain energy is the learned potential's, at the chemical potentials given, which are in the middle of any range that is left free, and against the pure element for any added atoms. That with no reservoir has each cell at the potentials that favour it least, of those that the two crystals allow with the difference between the two mixed elements held as given. A relaxation has settled once its forces are under 0.12 eV/Å and the next step promises under 0.03 eV, or once they are under 0.35 eV/Å and two steps have gained under 0.03 eV.", "check_against_measurements": {"summary": "This method failed its comparison with measurements on such contacts. Against published electron barriers of 13 contacts on GaN and AlN, it was 1.16 eV off (root mean square), though studies of n-type and p-type layers differ by more than that among themselves. Within one study, the difference between two contacts was 1.00 eV off, which is worse than the 0.42 eV of predicting none. AlGaN₂, BN, most compounds and interface energies are unchecked. That comparison came before the search was made to favour stoichiometric faces, and a rerun of most of its cases was still worse than predicting none. The calculated gaps of GaN and AlN are 3.15 and 5.61 eV, against a measured 3.43 (Liu et al., MRS Proceedings) and 6.02 (Physical Review B 82, 075208, 2010). So these values are this method's, and aren't known to be a real contact's.", "properties": {}}, "notes": ["with one cell, the barrier is that of the arrangement found, and another search could give a different one", "across this face the ordered alloy is a stack of pure planes, and each face is tried with only three of its four endings, so which parent compound's layer the contact meets, and a surplus of up to a plane, needn't be a preference", "on this polar face the barrier is rough, as the potential's slope in the semiconductor's middle is followed in a straight line to the face", "every interface is clean and at 0 K; the search lets the outer 3 to 4 Å of each crystal mix, which for a reactive metal can take up most or all of the contact, as that may be only 11 Å thick", "the search is short and can miss the lowest arrangement, and the barriers have no image lowering or band bending", "the k-mesh is shifted to leave out the zone's centre, so states at a band's very edge aren't sampled; a negative barrier means that the Fermi level lies in the band, and its size is rough", "VASP supplied the band edges' small steps from the k-mesh to the true extrema, and the spin–orbit shift", "the two mixed elements' chemical potentials differ as the energies of formation of AlN and GaN do, or as nearly as the contact allows", "in choosing the cells, any more or less N than a stoichiometric face has was priced at whichever end of the semiconductor's range of chemical potentials favours it least", "AlGaN₂ is an ordered crystal, which stands for the alloy with equal parts", "the search could add or remove outer atoms, so the element that meets the contact needn't be the one that usually ends this face"], "caution": "Some of these results are doubtful; see the notes after them.", "electron_barrier_eV": 0.82, "hole_barrier_eV": 3.37, "hse06_band_gap_eV": 4.18, "interface_energy_J_per_m2": 0.79, "interface_energy_with_no_reservoir_J_per_m2": 3.06, "values_are": "means over the cells", "cells_without_a_result": 0, "barrier_standard_error_eV": 0.27, "barrier_standard_error_is": "from the 0.27 eV by which such a contact's cells usually scatter", "chemical_potentials_against_the_elements_eV": {"Al": -2.6, "Ga": -0.65, "N": -0.65, "Zr": -0.81, "V": -0.81, "Si": -0.81}, "cells": [{"contact_face": "(001)", "contact_strains_percent": [4.7, 0.8], "area_angstrom2": 42.8, "formula": "Al20Ga20N45Si13V12Zr18", "electron_barrier_eV": 0.82, "hole_barrier_eV": 3.37, "interface_energy_J_per_m2": 0.79, "rough_electron_barrier_at_the_opposite_face_eV": 1.93, "k_mesh": [6, 4, 1], "largest_force_eV_per_angstrom": 0.083, "relaxation_settled": true, "thickest_mixed_layer_angstrom": 0.7, "contact_atoms": 43, "contact_atoms_over_3.6_angstrom_from_the_semiconductors": 30, "structure_from_the_learned_potential": {"lattice_angstrom": [[0.0, 5.448, 0.0], [-7.864, -2.724, 0.0], [-0.844, 2.322, 39.525]], "species": ["Zr", "Zr", "Zr", "N", "Zr", "Zr", "Zr", "Si", "N", "N", "N", "N", "N", "Ga", "Ga", "Ga", "Ga", "Ga", "N", "N", "N", "N", "N", "Al", "Al", "Al", "Al", "Al", "N", "N", "N", "N", "N", "Ga", "Ga", "Ga", "Ga", "Ga", "N", "N", "N", "N", "N", "Al", "Al", "Al", "Al", "Al", "N", "N", "N", "N", "N", "Ga", "Ga", "Ga", "Ga", "Ga", "N", "N", "N", "N", "N", "Al", "Al", "Al", "Al", "Al", "N", "N", "N", "N", "N", "Ga", "Ga", "Ga", "Ga", "Ga", "Al", "Al", "N", "N", "N", "N", "Al", "N", "Al", "Al", "N", "N", "Zr", "N", "Zr", "Zr", "N", "Zr", "Zr", "Zr", "Si", "Si", "Si", "V", "V", "V", "V", "V", "V", "Si", "Si", "Si", "Zr", "Zr", "Zr", "Zr", "Zr", "Zr", "Si", "Si", "Si", "V", "V", "V", "V", "V", "V", "Si", "Si", "Si"], "cartesian_positions_angstrom": [[-2.012, 0.018, -14.987], [-7.282, -0.064, -14.874], [-4.674, 2.664, -14.796], [-1.929, -0.371, -12.886], [-7.682, 2.681, -12.74], [-1.908, 2.914, -12.743], [-4.048, -0.026, -12.488], [-4.645, 2.72, -12.192], [-1.584, 2.717, -10.621], [-7.84, 2.715, -10.589], [-6.212, -0.006, -10.541], [-3.234, -0.005, -10.467], [-4.726, 2.726, -10.422], [-7.81, -0.884, -9.957], [-1.59, 4.564, -9.929], [-6.32, 1.757, -9.839], [-3.114, 1.8, -9.815], [-4.767, -0.898, -9.711], [-0.002, 1.821, -7.962], [-1.572, 4.542, -7.953], [-6.293, 1.815, -7.891], [-3.139, 1.818, -7.887], [-4.72, -0.921, -7.812], [-0.007, 0.011, -7.346], [-1.558, 2.733, -7.339], [-6.312, -0.001, -7.302], [-3.129, -0.005, -7.305], [-4.721, 2.706, -7.282], [-6.301, 0.0, -5.421], [-3.138, 0.0, -5.424], [-4.719, 2.716, -5.408], [-0.005, 0.005, -5.45], [-1.57, 2.729, -5.447], [-7.87, -0.91, -4.758], [-4.719, -0.906, -4.759], [-6.301, 1.818, -4.756], [-1.568, 4.54, -4.76], [-3.138, 1.817, -4.756], [-7.864, -0.908, -2.798], [-4.718, -0.908, -2.798], [-6.291, 1.816, -2.798], [-1.573, 4.54, -2.798], [-3.145, 1.816, -2.798], [-6.291, 0.0, -2.226], [-3.145, 0.0, -2.226], [-4.718, 2.724, -2.226], [0.0, 0.0, -2.226], [-1.573, 2.724, -2.226], [-6.291, 0.0, -0.334], [-3.145, 0.0, -0.334], [-4.718, 2.724, -0.334], [0.0, 0.0, -0.334], [-1.573, 2.724, -0.334], [-7.864, -0.908, 0.334], [-4.718, -0.908, 0.334], [-6.291, 1.816, 0.334], [-1.573, 4.54, 0.334], [-3.145, 1.816, 0.334], [-7.864, -0.908, 2.3], [-4.718, -0.908, 2.3], [-6.291, 1.816, 2.3], [-1.573, 4.54, 2.3], [-3.145, 1.816, 2.3], [-6.291, 0.0, 2.872], [-3.145, 0.0, 2.872], [-4.718, 2.724, 2.872], [0.0, 0.0, 2.872], [-1.573, 2.724, 2.872], [-6.334, 0.024, 4.688], [-3.154, 0.027, 4.79], [-4.645, 2.726, 4.779], [0.001, -0.019, 4.936], [-1.623, 2.712, 4.81], [-7.876, -0.836, 5.346], [-4.744, -0.893, 5.499], [-6.17, 1.793, 5.334], [-1.673, 4.506, 5.429], [-3.148, 1.789, 5.582], [0.104, 5.383, 7.276], [-5.966, -0.222, 7.508], [-6.186, 1.696, 7.374], [-7.716, -0.948, 7.346], [-1.51, 4.494, 7.503], [-3.043, 1.744, 7.734], [-1.315, 2.685, 8.125], [-4.634, -1.08, 8.622], [-4.77, 2.466, 8.384], [-2.983, -0.102, 8.397], [-4.95, 1.736, 10.123], [-0.999, 2.896, 9.972], [-0.537, 4.928, 10.516], [-2.601, 0.016, 10.304], [-5.228, -0.349, 10.537], [-2.86, 2.116, 10.614], [-6.848, -1.735, 10.98], [-5.578, 2.396, 12.327], [-0.162, 2.242, 12.338], [-2.874, -0.444, 12.598], [-2.877, 2.28, 13.291], [-0.291, 4.923, 13.324], [-5.451, -0.33, 13.356], [-6.81, 0.942, 15.045], [-4.199, 3.679, 15.037], [-1.552, 0.884, 15.026], [-6.81, -1.798, 14.985], [-4.182, 1.005, 15.061], [-1.564, 3.572, 15.045], [-0.243, 2.256, 16.777], [-5.507, 2.324, 16.785], [-2.873, -0.44, 16.773], [-5.493, -0.409, 17.562], [-2.873, 2.287, 17.563], [-0.256, 4.991, 17.559], [-0.252, 2.28, 19.632], [-5.49, 2.296, 19.633], [-2.872, -0.425, 19.636], [-5.503, -0.431, 20.404], [-2.874, 2.301, 20.425], [-0.24, 5.004, 20.404], [-6.795, 0.917, 22.179], [-4.219, 3.671, 22.152], [-1.536, 0.933, 22.139], [-6.797, -1.821, 22.174], [-4.22, 0.945, 22.147], [-1.538, 3.664, 22.145], [-0.24, 2.274, 23.93], [-5.486, 2.28, 23.978], [-2.88, -0.408, 23.864]]}, "structure_relaxed_in_r2scan": {"lattice_angstrom": [[0.0, 5.448, 0.0], [-7.864, -2.724, 0.0], [-0.921, 2.334, 39.479]], "species": ["Zr", "Zr", "Zr", "N", "Zr", "Zr", "Zr", "Si", "N", "N", "N", "N", "N", "Ga", "Ga", "Ga", "Ga", "Ga", "N", "N", "N", "N", "N", "Al", "Al", "Al", "Al", "Al", "N", "N", "N", "N", "N", "Ga", "Ga", "Ga", "Ga", "Ga", "N", "N", "N", "N", "N", "Al", "Al", "Al", "Al", "Al", "N", "N", "N", "N", "N", "Ga", "Ga", "Ga", "Ga", "Ga", "N", "N", "N", "N", "N", "Al", "Al", "Al", "Al", "Al", "N", "N", "N", "N", "N", "Ga", "Ga", "Ga", "Ga", "Ga", "Al", "Al", "N", "N", "N", "N", "Al", "N", "Al", "Al", "N", "N", "Zr", "N", "Zr", "Zr", "N", "Zr", "Zr", "Zr", "Si", "Si", "Si", "V", "V", "V", "V", "V", "V", "Si", "Si", "Si", "Zr", "Zr", "Zr", "Zr", "Zr", "Zr", "Si", "Si", "Si", "V", "V", "V", "V", "V", "V", "Si", "Si", "Si"], "cartesian_positions_angstrom": [[-2.043, -0.015, -15.005], [-7.336, -0.143, -14.818], [-4.696, 2.563, -14.773], [-1.943, -0.458, -12.865], [-7.737, 2.614, -12.747], [-1.887, 2.866, -12.775], [-3.99, -0.045, -12.498], [-4.662, 2.748, -12.196], [-1.592, 2.715, -10.603], [-7.843, 2.711, -10.573], [-6.215, 0.004, -10.534], [-3.229, 0.01, -10.446], [-4.733, 2.733, -10.413], [-7.814, -0.88, -9.989], [-1.595, 4.558, -9.938], [-6.322, 1.759, -9.842], [-3.114, 1.812, -9.815], [-4.772, -0.886, -9.721], [-0.003, 1.821, -7.945], [-1.574, 4.541, -7.932], [-6.294, 1.817, -7.872], [-3.143, 1.82, -7.866], [-4.722, -0.92, -7.8], [-0.008, 0.014, -7.352], [-1.557, 2.732, -7.342], [-6.315, -0.002, -7.312], [-3.131, -0.006, -7.311], [-4.723, 2.709, -7.285], [-6.3, -0.001, -5.414], [-3.139, -0.0, -5.414], [-4.719, 2.716, -5.397], [-0.005, 0.005, -5.438], [-1.569, 2.728, -5.434], [-7.869, -0.91, -4.765], [-4.72, -0.906, -4.767], [-6.301, 1.816, -4.764], [-1.568, 4.539, -4.766], [-3.138, 1.816, -4.763], [-7.864, -0.908, -2.798], [-4.718, -0.908, -2.798], [-6.291, 1.816, -2.798], [-1.573, 4.54, -2.798], [-3.145, 1.816, -2.798], [-6.291, 0.0, -2.226], [-3.145, 0.0, -2.226], [-4.718, 2.724, -2.226], [0.0, 0.0, -2.226], [-1.573, 2.724, -2.226], [-6.291, 0.0, -0.334], [-3.145, 0.0, -0.334], [-4.718, 2.724, -0.334], [0.0, 0.0, -0.334], [-1.573, 2.724, -0.334], [-7.864, -0.908, 0.334], [-4.718, -0.908, 0.334], [-6.291, 1.816, 0.334], [-1.573, 4.54, 0.334], [-3.145, 1.816, 0.334], [-7.864, -0.908, 2.3], [-4.718, -0.908, 2.3], [-6.291, 1.816, 2.3], [-1.573, 4.54, 2.3], [-3.145, 1.816, 2.3], [-6.291, 0.0, 2.872], [-3.145, 0.0, 2.872], [-4.718, 2.724, 2.872], [0.0, 0.0, 2.872], [-1.573, 2.724, 2.872], [-6.245, -0.0, 4.756], [-3.114, 0.029, 4.786], [-4.655, 2.74, 4.774], [0.02, 0.005, 4.761], [-1.557, 2.739, 4.778], [-7.833, -0.888, 5.386], [-4.669, -0.897, 5.452], [-6.241, 1.831, 5.362], [-1.555, 4.551, 5.443], [-3.1, 1.826, 5.508], [0.117, 5.484, 7.825], [-6.253, 0.073, 7.914], [-6.208, 1.852, 7.294], [-7.784, -0.882, 7.33], [-1.505, 4.563, 7.428], [-3.05, 1.832, 7.537], [-1.406, 2.749, 8.062], [-4.642, -0.888, 7.432], [-4.693, 2.727, 8.012], [-3.077, -0.019, 8.106], [-4.812, 2.726, 9.86], [-1.22, 2.837, 9.929], [-0.876, 4.866, 10.445], [-3.026, -0.055, 10.036], [-5.385, -0.797, 10.436], [-3.024, 2.029, 10.521], [-7.102, -1.885, 11.006], [-5.776, 2.251, 12.25], [-0.327, 2.18, 12.258], [-3.034, -0.457, 12.527], [-3.044, 2.244, 13.244], [-0.438, 4.88, 13.306], [-5.638, -0.404, 13.278], [-6.947, 0.871, 14.988], [-4.35, 3.618, 14.961], [-1.704, 0.858, 14.964], [-6.953, -1.86, 14.925], [-4.34, 0.935, 14.973], [-1.709, 3.528, 14.977], [-0.384, 2.211, 16.71], [-5.636, 2.269, 16.714], [-3.012, -0.482, 16.696], [-5.624, -0.459, 17.507], [-3.006, 2.247, 17.497], [-0.39, 4.945, 17.505], [-0.375, 2.242, 19.559], [-5.61, 2.252, 19.562], [-2.993, -0.457, 19.567], [-5.616, -0.475, 20.372], [-2.988, 2.275, 20.37], [-0.36, 4.969, 20.36], [-6.912, 0.859, 22.132], [-4.326, 3.622, 22.114], [-1.65, 0.921, 22.086], [-6.907, -1.883, 22.123], [-4.314, 0.918, 22.086], [-1.642, 3.642, 22.098], [-0.343, 2.22, 23.844], [-5.608, 2.22, 23.896], [-2.985, -0.431, 23.802]]}}], "notes_on_the_results": {"notes": ["in cell 1 the two interfaces together hold much more N than the semiconductor's formula gives, as the search could add and remove atoms; a real contact with less N to draw on could have another barrier", "the search could add or remove atoms at the chemical potentials given, as if from a reservoir, and the interface energy includes what that gained; had the two crystals been their only source, with pure elements left over or the alloy's proportions shifted, the same cells would give 3.06 J/m², or less if those elements reacted in turn"]}, "run_times": ["structure search with the learned potential PET-MAD (128 atoms): 439 s on 16 vCPUs (Intel Xeon).", "r²SCAN relaxation in our DFT code (128 atoms): 392 s on 16 vCPUs (AMD EPYC).", "r²SCAN single point in our DFT code (128 atoms): 878 s on 16 vCPUs (Intel Xeon)."]}